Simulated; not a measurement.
{"film": "amorphous Ga–Sn oxide (Ga:Sn = 1:1)", "defect": "one added H", "series": "Added H atoms in amorphous Ga–Sn oxide (Ga:Sn = 1:1), from site to site", "method": "Plane-wave PAW DFT in our DFT code, at the one k-point (¼, ¼, ¼) and at the film's own fixed lattice. r²SCAN found the structures, with the middle of a smooth cutoff at 330 eV in the searches and then at 540 eV. HSE06, DD-PBE0 and HISS are single points at those structures, at 510 eV. DD-PBE0 has 1/ε∞ = 0.279 of exact exchange, by the film's calculated ε∞, and HISS is a double range-separated hybrid. An even number of electrons was relaxed without spin, and then tested for a lower magnetic state in r²SCAN, but in the hybrids only at saddles with a narrow gap. \"HSE06, relaxed\" is no single point, but has each structure converged again in HSE06. At each charge DFT relaxed starting structures about the site, and for a full shell that stayed there a learned potential proposed more. The lowest form at the site was taken, which needn't be the lowest in the cell. Where hops were searched, it then settled, step by step, into any lower minimum that it reaches with its electrons kept, either over less than 0.2 eV or, if that minimum is no hop away, by a way no higher than its lowest hop. Values are for the settled form unless they say otherwise. H was searched throughout one sphere, of radius 3.5 Å about an O, so its forms lie at different places. At +1 it's a hydroxyl. At −1 it was searched as H⁻ on metal, and separately as a hydroxyl beside two electrons that metals trap within 4.2 Å of the H, and a level takes the lower of those in each method unless it says otherwise. That second search mostly began by drawing two metals together as the O between them made way, or by making room for a lone pair on any Sn, Sb or Ge. It had no learned potential, hops or settling, so how fast its form arises is unknown, and charge 0 wasn't started from it. A hop moves an O or H by over 1.5 Å to another site, or changes what an H is bonded to. It keeps any trapped electrons at every minimum and saddle on its way, and in r²SCAN has a barrier back of at least 0.15 eV. Its barrier is r²SCAN's highest saddle over the start, with no zero-point energy or correction for images. Where it has several, those within 0.1 eV of that one were tested too, and some lower ones, as where its prefactor is large. Its rate adds the waiting time over any of them that lengthens the wait by a quarter or more in some method. An untested one may still be the slowest. A rate is along that one way, and counts no time in any minimum but the start. A hop's end may fall further. A single hop may be undone, so these aren't the activation energies of diffusion. Climbing-image nudged elastic bands (NEBs) ran towards the likeliest neighbouring minima. A saddle was sought at each hump, and any that converged was relaxed down both sides, until saddles, or NEBs with no hump, joined the two ends, or a few rounds had run. The lowest hops found are given, with each sort of end in turn. Rates are from harmonic transition-state theory with quantum modes and no thermal expansion, times Skodje and Truhlar's tunnelling factor for a parabolic barrier. A prefactor is one saddle's rate divided by exp(−barrier/kT), so it includes the zero-point energy, which the barrier leaves out. Every method's rate has r²SCAN's prefactor, in which any other mode within 15 cm⁻¹ of zero counts as 15. The modes are the whole cell's, at the lower cutoff. Structures and charges are r²SCAN's. A metal counts as bonded to O and to H within 2.35 and 2.2 Å for Ga and 2.6 and 2.35 Å for Sn. A bond to O is broken or made if it passes that by 0.15 Å on both sides. Coordinates are in Å from the O, the vacant site, the H or the middle of two H.", "film's_making": "The film is modelled by 6 cubic and periodic cells of 154 atoms, with no surface and no hydrogen of their own. They're fully oxidised (Ga at +3, Sn at +4), so no cation dopes them, and they have no carriers. A learned potential cooled each from a melt, at 30 K/ps from 1,900 to 700 K, at no pressure. Its cations began mixed at random, and cells so small can't show whether they would separate. r²SCAN relaxed the cells to zero pressure, though a cube keeps a shear stress, mostly of 1 to 2 GPa, and aged them: it put a vacancy (neutral, and +2) or a proton at each O, or a hydride beside each metal atom, relaxed, undid that and relaxed again, and kept forms that were over 0.04 eV lower with no O–O or metal–metal bond. A wider search can still find lower ones. A sputtered or ALD film isn't made so, and its structure may differ.", "known_errors": "A random sample of defects was repeated, across some tens of amorphous oxides of In or Sn with various other cations. At the same structures, 55 r²SCAN barriers differed in VASP by 0.04 eV (root mean square; 5% of their mean). Against the RPA at the same structures, 227 barriers differed by 14% of their mean in r²SCAN, 8% in HSE06, 7% in DD-PBE0 and 18% in HISS (root mean squares). On average r²SCAN's were 7% lower, and HISS's 7% higher. The following tests are of the same methods in amorphous In–Ga–Zn oxides, and not in this film. At 34 sites r²SCAN's search was repeated with twice the effort and another seed. Of their 50 lowest barriers, 37 stayed within 0.05 eV. The rest moved by a median of 24%, and three several-fold, mostly as the defect began in another form. At the full cutoff and with opposite finite differences, 12 hops' r²SCAN prefactors moved by 0.08 of a decade (root mean square; 20%), but the harmonic approximation itself wasn't tested. Converged again in cells eight times as large, in r²SCAN at the lower cutoff, 61 barriers moved by 0.10 eV (root mean square; 12% of their mean), and most where the defect rearranges the film widely. Nine more had saddles whose filled level lay over r²SCAN's conduction edge or within 0.3 eV of it, and at least four of those ionised. Even with their electrons kept at the defect, the nine fell by 25% on average (17% in HSE06 at those structures), and two by over 75%. ", "lab_check": "Nothing that this method gives for defects in this film has been checked against measurements. Against six measured amorphous oxides with Sn or Mg, HSE06's gaps were on average 31% too narrow, and HISS's and DD-PBE0's 12 and 15% off (root mean squares). What follows is of the same method in oxides of In, Ga and Zn alone. We found no measurement of single hops in a film, or of H⁻'s, so only H⁺'s long-range diffusion was tested. For H⁺ in crystalline In₂O₃, HSE06's diffusivity at 450 °C was 6 times the measured one, within our bar of 30 times, but its activation energy was 44% (0.21 eV) too high, which misses our bar of 25%. In amorphous InGaZnO₄, HSE06's diffusivity (a geometric mean of eight cells) was off from four measured ones by a factor of 12 (from the logarithms' root mean square), within the bar of 30, being about 12 times too low at 100 °C and 19 times too high at 400. Its activation energy was 54% (0.44 eV) over the slope through those four, which misses the bar of 25%, and the other methods' were 46 to 68% over. The search was widened after the first comparison, in which HSE06 had a factor of 14 and 61%. The four are from one study, by way of a later paper's figure, of films rich in H whose ratio we took to be 1:1:1, and don't lie on one line: deuterium's slope up to 200 °C is 0.89 eV, and H's from 300 °C is 1.29. In crystalline ZnO, where we set no bar as measured slopes disagree, HSE06's diffusivity at 300 °C was about 85 times two measured ones, which traps may lower. Models of films' anneals and transistors' drift that were built on like calculations have missed their tests against measurements.", "cell": {"atoms": "Ga28 Sn28 O98", "side_Å": 12.4, "film's_density_g/cm³": 5.95}, "site": "cell 1, site 69, an O that was chosen at random, apart from its cell's others", "charges": [{"charge": "+1", "start": {"hydrogen_is": "a hydroxyl", "hydrogen": [{"nearest_O_Å": 0.997, "next_O_Å": 1.68, "between_those_O_Å": 2.62, "nearest_O's_metals": "Sn at 2.09 Å (6 O), Sn at 2.17 Å (6 O), Ga at 2.25 Å (5 O)", "Bader_charge_e": 0.64}]}, "search": "21 relaxations at neighbouring places, 24 NEBs and 26 saddles", "hops": [{"hop": "the proton moves to another O", "saddles_on_the_way": 1, "H_moves_Å": [1.44], "film's_change": {"furthest_move": "O by 0.43 Å", "bonds_made": "1 Sn–O"}, "saddle": {"its_unstable_mode_moves_most": "H", "hydrogen": [{"nearest_O_Å": 1.141, "next_O_Å": 1.28, "between_those_O_Å": 2.38, "nearest_O's_metals": "Sn at 2.03 Å (6 O), Sn at 2.05 Å (6 O)", "Bader_charge_e": 0.64}], "atoms_within_3.5_Å_of_the_moving_H_xyz": "H 0.00 0.00 0.00; O -0.59 -0.11 0.97; O 0.19 0.16 -1.26; Sn -1.49 1.33 -1.26; O 2.27 0.99 0.38; Sn -0.87 -2.05 1.49; O -0.40 -2.74 -0.53; Sn 0.80 -1.82 -2.02; O -2.68 -0.21 -1.00; Ga 1.45 2.46 -0.58; O 2.37 -1.59 -0.72; O 1.21 -1.85 1.95; Sn -1.21 1.01 2.57; O -2.43 1.73 0.61; O -0.38 2.99 -1.15; O 0.84 2.97 1.16", "imaginary_wavenumber_cm⁻¹": 513}, "end": {"hydrogen_is": "a hydroxyl", "hydrogen": [{"nearest_O_Å": 0.987, "next_O_Å": 1.97, "between_those_O_Å": 2.88, "nearest_O's_metals": "Sn at 2.14 Å (6 O), Sn at 2.14 Å (6 O), Sn at 2.53 Å (6 O)", "Bader_charge_e": 0.64}]}, "end_over_the_start_eV": {"r²SCAN": 0.33, "HSE06": 0.39, "DD-PBE0": 0.41, "HISS": 0.52, "HSE06, relaxed": 0.38}, "barrier_eV": {"r²SCAN": 0.62, "HSE06": 0.63, "DD-PBE0": 0.65, "HISS": 0.73, "HSE06, relaxed": 0.63}, "barrier's_range_across_methods": {"eV": 0.11, "percent_of_their_mean": 17}, "zero-point_change_eV": -0.13, "rates": {"100 °C": {"prefactor_THz": 650.0, "log10_of_the_rate_per_second": {"r²SCAN": 6.5, "HSE06": 6.3, "DD-PBE0": 6.0, "HISS": 5.0, "HSE06, relaxed": 6.4}, "range_in_decades": 1.5, "H's_rate_over_D's": 3.1}, "250 °C": {"prefactor_THz": 230.0, "log10_of_the_rate_per_second": {"r²SCAN": 8.4, "HSE06": 8.3, "DD-PBE0": 8.1, "HISS": 7.3, "HSE06, relaxed": 8.3}, "range_in_decades": 1.1, "H's_rate_over_D's": 2.3}, "400 °C": {"prefactor_THz": 130.0, "log10_of_the_rate_per_second": {"r²SCAN": 9.5, "HSE06": 9.4, "DD-PBE0": 9.2, "HISS": 8.7, "HSE06, relaxed": 9.4}, "range_in_decades": 0.8, "H's_rate_over_D's": 1.9}}}, {"hop": "the proton moves to another O", "saddles_on_the_way": 1, "H_moves_Å": [1.22], "film's_change": {"furthest_move": "O by 0.24 Å"}, "saddle": {"its_unstable_mode_moves_most": "H", "hydrogen": [{"nearest_O_Å": 1.217, "next_O_Å": 1.27, "between_those_O_Å": 2.36, "nearest_O's_metals": "Sn at 2.15 Å (6 O), Sn at 2.21 Å (6 O), Sn at 2.24 Å (6 O)", "Bader_charge_e": 0.63}], "atoms_within_3.5_Å_of_the_moving_H_xyz": "H 0.00 0.00 0.00; O 0.81 -0.91 0.02; O -0.94 0.50 -0.69; O 0.91 1.57 1.09; Sn -0.68 -1.45 -1.52; Sn 2.55 0.43 0.47; O -2.09 0.60 1.68; O -1.81 -2.20 0.11; O -0.19 -1.20 2.64; O 2.46 0.96 -1.49; Sn 1.19 -2.30 1.60; Ga -0.68 1.52 -2.57; Sn -2.60 1.63 -0.19; Ga 0.16 3.11 0.17; O -0.11 -0.19 -3.13; O 0.36 2.67 -1.67; Sn -2.24 -1.40 2.14", "imaginary_wavenumber_cm⁻¹": 1212}, "end": {"hydrogen_is": "a hydroxyl", "hydrogen": [{"nearest_O_Å": 0.99, "next_O_Å": 1.94, "between_those_O_Å": 2.65, "nearest_O's_metals": "Sn at 2.17 Å (6 O), Sn at 2.23 Å (6 O), Sn at 2.31 Å (6 O)", "Bader_charge_e": 0.64}]}, "end_over_the_start_eV": {"r²SCAN": 0.46, "HSE06": 0.45, "DD-PBE0": 0.46, "HISS": 0.51, "HSE06, relaxed": 0.45}, "barrier_eV": {"r²SCAN": 0.79, "HSE06": 0.82, "DD-PBE0": 0.84, "HISS": 0.92, "HSE06, relaxed": 0.81}, "barrier's_range_across_methods": {"eV": 0.13, "percent_of_their_mean": 16}, "zero-point_change_eV": -0.13, "rates": {"100 °C": {"prefactor_THz": 1800.0, "log10_of_the_rate_per_second": {"r²SCAN": 4.6, "HSE06": 4.3, "DD-PBE0": 4.0, "HISS": 2.8, "HSE06, relaxed": 4.3}, "range_in_decades": 1.8, "H's_rate_over_D's": 5.7}, "250 °C": {"prefactor_THz": 420.0, "log10_of_the_rate_per_second": {"r²SCAN": 7.0, "HSE06": 6.8, "DD-PBE0": 6.6, "HISS": 5.7, "HSE06, relaxed": 6.8}, "range_in_decades": 1.3, "H's_rate_over_D's": 3.2}, "400 °C": {"prefactor_THz": 210.0, "log10_of_the_rate_per_second": {"r²SCAN": 8.4, "HSE06": 8.2, "DD-PBE0": 8.1, "HISS": 7.4, "HSE06, relaxed": 8.3}, "range_in_decades": 1.0, "H's_rate_over_D's": 2.4}}}, {"hop": "the proton moves to another O", "saddles_on_the_way": 2, "H_moves_Å": [2.05], "film's_change": {"furthest_move": "O by 0.22 Å"}, "saddle": {"its_unstable_mode_moves_most": "H", "hydrogen": [{"nearest_O_Å": 1.275, "next_O_Å": 1.28, "between_those_O_Å": 2.54, "nearest_O's_metals": "Sn at 2.07 Å (5 O), Ga at 2.14 Å (5 O), Sn at 2.19 Å (6 O)", "Bader_charge_e": 0.62}], "atoms_within_3.5_Å_of_the_moving_H_xyz": "H 0.00 0.00 0.00; O 0.52 1.06 -0.47; O -0.30 -1.07 0.64; O 0.87 -1.30 -1.83; O -2.41 0.48 -0.07; Sn 0.57 2.21 1.26; O 1.56 0.67 2.05; Sn 2.32 0.15 -1.32; Sn 1.05 -2.52 -0.18; O 2.56 -1.15 0.32; O -1.25 0.49 -2.51; O -0.88 1.27 2.39; Sn -2.46 -1.52 0.36; Sn 0.22 -0.59 2.86; Ga -0.14 2.76 -1.58; O -1.97 -2.33 -1.60; O -0.60 3.39 0.18", "imaginary_wavenumber_cm⁻¹": 1320}, "end": {"hydrogen_is": "a hydroxyl", "hydrogen": [{"nearest_O_Å": 0.987, "next_O_Å": 2.07, "between_those_O_Å": 3.01, "nearest_O's_metals": "Sn at 2.17 Å (6 O), Sn at 2.27 Å (6 O), Sn at 2.37 Å (6 O)", "Bader_charge_e": 0.63}]}, "end_over_the_start_eV": {"r²SCAN": 0.49, "HSE06": 0.5, "DD-PBE0": 0.51, "HISS": 0.55, "HSE06, relaxed": 0.5}, "barrier_eV": {"r²SCAN": 0.96, "HSE06": 1.03, "DD-PBE0": 1.06, "HISS": 1.2, "HSE06, relaxed": 1.02}, "barrier's_range_across_methods": {"eV": 0.23, "percent_of_their_mean": 22}, "zero-point_change_eV": -0.15, "rates": {"100 °C": {"prefactor_THz": 5000.0, "log10_of_the_rate_per_second": {"r²SCAN": 2.7, "HSE06": 1.8, "DD-PBE0": 1.3, "HISS": -0.5, "HSE06, relaxed": 1.9}, "range_in_decades": 3.2, "H's_rate_over_D's": 7.5}, "250 °C": {"prefactor_THz": 810.0, "log10_of_the_rate_per_second": {"r²SCAN": 5.6, "HSE06": 5.0, "DD-PBE0": 4.7, "HISS": 3.4, "HSE06, relaxed": 5.0}, "range_in_decades": 2.3, "H's_rate_over_D's": 3.5}, "400 °C": {"prefactor_THz": 370.0, "log10_of_the_rate_per_second": {"r²SCAN": 7.4, "HSE06": 6.8, "DD-PBE0": 6.6, "HISS": 5.6, "HSE06, relaxed": 6.9}, "range_in_decades": 1.7, "H's_rate_over_D's": 2.5}}}]}, {"charge": "−1", "start": {"hydrogen_is": "H on metal", "hydrogen": [{"nearest_O_Å": 2.285, "its_metals": "Sn at 1.68 Å (5 O)", "Bader_charge_e": -0.29}]}, "search": "22 relaxations at neighbouring places, 17 NEBs and 21 saddles", "hops": [{"hop": "from H on metal to a hydroxyl", "saddles_on_the_way": 2, "H_moves_Å": [2.31], "film's_change": {"furthest_move": "O by 1.25 Å", "move_over_0.5_Å": "7 O, 2 Sn and 3 Ga", "bonds_broken": "1 Ga–O and 3 Sn–O", "bonds_made": "4 Ga–O and 4 Sn–O"}, "saddle": {"its_unstable_mode_moves_most": "H", "hydrogen": [{"nearest_O_Å": 1.548, "its_metals": "Sn at 1.79 Å (4 O)", "Bader_charge_e": 0.07}], "atoms_within_3.5_Å_of_the_moving_H_xyz": "H 0.00 0.00 0.00; O -1.47 0.49 -0.08; Sn 1.38 -0.99 -0.56; O -0.36 -1.55 -1.86; O 1.57 0.56 2.02; Ga -1.39 1.64 -1.59; O 0.13 0.90 -2.58; Ga -2.60 -1.07 0.22; O -1.37 -2.46 0.58; O -0.66 2.56 1.36; Ga -2.12 1.30 1.65; O 2.18 2.13 -0.23; Ga 0.39 -0.44 3.06; O -1.38 0.10 2.94; O -0.18 3.08 -1.39; Sn 1.29 2.59 1.89; O 3.41 -0.67 -0.17; O 1.81 -2.97 -0.27", "imaginary_wavenumber_cm⁻¹": 618}, "end": {"hydrogen_is": "a hydroxyl", "hydrogen": [{"nearest_O_Å": 0.985, "next_O_Å": 1.79, "between_those_O_Å": 2.72, "nearest_O's_metals": "Ga at 1.87 Å (5 O), Ga at 2.02 Å (5 O)", "Bader_charge_e": 0.63}], "trapped_electrons": {"of_the_highest_filled_level": "Sn with 4 O has 34% (and gains 1.04 e)"}}, "end_over_the_start_eV": {"r²SCAN": -1.21, "HSE06": -0.93, "DD-PBE0": -0.82, "HISS": -0.43, "HSE06, relaxed": -0.98}, "barrier_eV": {"r²SCAN": 0.22, "HSE06": 0.58, "DD-PBE0": 0.68, "HISS": 1.05, "HSE06, relaxed": 0.58}, "barrier's_range_across_methods": {"eV": 0.83, "percent_of_their_mean": 133}, "zero-point_change_eV": -0.19, "other_saddles_that_slow_it": [{"over_r²SCAN's_highest_eV": {"r²SCAN": -0.06, "HSE06": -0.29, "DD-PBE0": -0.35, "HISS": -0.56}, "imaginary_wavenumber_cm⁻¹": 82, "zero-point_change_eV": -0.08, "prefactor_THz": {"100 °C": 16.0, "250 °C": 11.0, "400 °C": 9.5}}], "rates": {"100 °C": {"prefactor_THz": 5100.0, "log10_of_the_rate_per_second": {"r²SCAN": 11.1, "HSE06": 7.8, "DD-PBE0": 6.5, "HISS": 1.5, "HSE06, relaxed": 7.9}, "range_in_decades": 9.6, "H's_rate_over_D's": 1.1}, "250 °C": {"prefactor_THz": 1700.0, "log10_of_the_rate_per_second": {"HSE06": 9.5, "DD-PBE0": 8.6, "HISS": 5.1, "HSE06, relaxed": 9.6}, "range_in_decades": 4.5, "H's_rate_over_D's": 1.0}, "400 °C": {"prefactor_THz": 1100.0, "log10_of_the_rate_per_second": {"HSE06": 10.4, "DD-PBE0": 9.8, "HISS": 7.1, "HSE06, relaxed": 10.4}, "range_in_decades": 3.3, "H's_rate_over_D's": 1.0}}, "notes": ["No rate is given where the highest saddle counted, with its zero-point energy, is under 2kT, or where it would pass kT/h, as the theory then fails.", "Its prefactor is unusually large, as the modes are much softer at the saddle. The harmonic rate may be too high.", "Its rates, and H's over D's (in r²SCAN), count the other saddle given too, while the barrier and the prefactor beside them are those of r²SCAN's highest alone. A height over it is from single points at both saddles, as the search left them, with spin tested only at a narrow gap. Relaxed HSE06 takes HSE06's."]}, {"hop": "H moves among the metals", "saddles_on_the_way": 1, "H_moves_Å": [3.06], "film's_change": {"furthest_move": "O by 1.12 Å", "move_over_0.5_Å": "1 O and 1 Ga", "bonds_made": "1 Sn–O"}, "saddle": {"its_unstable_mode_moves_most": "H", "hydrogen": [{"nearest_O_Å": 2.219, "its_metals": "Ga at 1.80 Å (5 O), Sn at 2.16 Å (6 O)", "Bader_charge_e": -0.41}], "atoms_within_3.5_Å_of_the_moving_H_xyz": "H 0.00 0.00 0.00; Ga -0.96 -1.06 1.10; Sn 1.07 1.36 -1.29; O 1.80 -0.61 -1.15; O -2.21 -0.24 -0.27; O 0.19 0.17 2.33; O 0.66 2.51 0.53; O -0.64 0.98 -2.45; Ga -1.72 -0.53 -2.17; Ga -0.05 1.95 2.17; O 0.17 -2.57 1.54; Ga 2.91 -0.70 0.37; O 2.71 0.81 1.45; O -0.38 -1.67 -2.87", "imaginary_wavenumber_cm⁻¹": 380}, "end": {"hydrogen_is": "H on metal", "hydrogen": [{"nearest_O_Å": 2.308, "its_metals": "Ga at 1.70 Å (5 O), Ga at 1.78 Å (5 O)", "Bader_charge_e": -0.47}]}, "end_over_the_start_eV": {"r²SCAN": 0.66, "HSE06": 0.78, "DD-PBE0": 0.8, "HISS": 0.91, "HSE06, relaxed": 0.78}, "barrier_eV": {"r²SCAN": 1.31, "HSE06": 1.45, "DD-PBE0": 1.49, "HISS": 1.72, "HSE06, relaxed": 1.46}, "barrier's_range_across_methods": {"eV": 0.42, "percent_of_their_mean": 28}, "zero-point_change_eV": -0.08, "rates": {"100 °C": {"prefactor_THz": 25.0, "log10_of_the_rate_per_second": {"r²SCAN": -4.3, "HSE06": -6.1, "DD-PBE0": -6.8, "HISS": -9.9, "HSE06, relaxed": -6.3}, "range_in_decades": 5.6, "H's_rate_over_D's": 1.8}, "250 °C": {"prefactor_THz": 14.0, "log10_of_the_rate_per_second": {"r²SCAN": 0.6, "HSE06": -0.8, "DD-PBE0": -1.2, "HISS": -3.5, "HSE06, relaxed": -0.9}, "range_in_decades": 4.0, "H's_rate_over_D's": 1.5}, "400 °C": {"prefactor_THz": 11.0, "log10_of_the_rate_per_second": {"r²SCAN": 3.2, "HSE06": 2.2, "DD-PBE0": 1.9, "HISS": 0.1, "HSE06, relaxed": 2.1}, "range_in_decades": 3.1, "H's_rate_over_D's": 1.4}}}]}], "note_on_the_runs": "A run of rough relaxations has up to four, with the time of all and the steps of the longest.", "run_times": ["rough r²SCAN relaxations of a search, in our DFT code, 12 runs (155 atoms): 123 to 1,262 s each on 4 vCPUs (AMD EPYC, Intel Xeon).", "rough r²SCAN bands, with their saddles and descents, in our DFT code, 41 runs (155 atoms): 159 to 5,452 s each on 4 vCPUs (AMD EPYC, Intel Xeon).", "r²SCAN saddle search and single point, in our DFT code, 5 runs (155 atoms): 196 to 590 s each on 8 vCPUs (AMD EPYC, Intel Xeon).", "single points in HSE06, DD-PBE0, HISS, with the search for lower states, in our DFT code, 10 runs (155 atoms): 531 to 1,151 s each on 16 vCPUs (AMD EPYC, Intel Xeon).", "HSE06 saddle search and single point, in our DFT code, 5 runs (155 atoms): 582 to 1,753 s each on 16 vCPUs (AMD EPYC).", "r²SCAN relaxation and single point, in our DFT code, 5 runs (155 atoms): 438 to 580 s each on 8 vCPUs (Intel Xeon).", "HSE06 relaxation and single point, in our DFT code, 5 runs (155 atoms): 423 to 1,322 s each on 16 vCPUs (AMD EPYC, Intel Xeon).", "the whole cell's rough r²SCAN force constants, by finite differences, in our DFT code, 8 runs (155 atoms): 141 to 179 s each on one H100.", "single points in r²SCAN, HSE06, DD-PBE0, HISS, with the search for lower states, in our DFT code, 2 runs (155 atoms): 47 to 67 s each on one H100."]}